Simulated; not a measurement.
{"formula": "BaCo4Ge6", "space_group": "I-42m", "property": "electric field gradients and quadrupole couplings", "method": {"name": "r²SCAN", "program": "dft", "known_error": "In our tests on 74 crystals, none a known magnet or with a U, 83 quadrupole couplings lay typically 10% from the measured ones, but small ones can be far off, and in four salts with nearly degenerate d orbitals Fe's Mössbauer splittings were mostly 1.6 to 3 times too large."}, "notes": ["The gradients are for atoms at rest. Vzz is the tensor's principal value of largest size. A coupling is the size of eQVzz/h, for the isotope's tabulated quadrupole moment Q (Stone, IAEA, INDC(NDS)-0833, 2021). A site's number counts its element's sites in the structure's order.", "The gradients are those of the magnetic state, whose order, uneven filling of the orbitals or slight distortion can give a site a gradient or an asymmetry that the structure's symmetry forbids. Where it makes a site's atoms differ, the largest is given. An NQR line leaves out the hyperfine field of that order, which would split it.", "The remaining notes are on the crystal's structure and ground state.", "r²SCAN puts the magnetic metals Cr, Fe and Co too low in energy beside many of their compounds, so one that has been made can seem unstable, most of all where that element is among its competing phases."], "caution": "Some of these results are doubtful; see the notes after them.", "values": {"sites": {"Ba": {"Vzz_1e21_V_per_m2": 11.9, "asymmetry": 0.0, "isotope": "137Ba", "quadrupole_coupling_size_MHz": 67.6, "highest_NQR_line_MHz": 33.8}, "Co": {"Vzz_1e21_V_per_m2": 3.55, "asymmetry": 0.7, "Vzz_axis": "at right angles to c", "isotope": "59Co", "quadrupole_coupling_size_MHz": 36.1, "highest_NQR_line_MHz": 7.33}, "Ge1": {"Vzz_1e21_V_per_m2": 14.4, "asymmetry": 0.25, "isotope": "73Ge", "quadrupole_coupling_size_MHz": 68.1, "highest_NQR_line_MHz": 11.3}, "Ge2": {"Vzz_1e21_V_per_m2": -16.6, "asymmetry": 0.32, "isotope": "73Ge", "quadrupole_coupling_size_MHz": 78.8, "highest_NQR_line_MHz": 13.0}}}, "structure": {"cell": {"a": 6.423, "c": 8.568}, "sites": [["Ba", "2a", 0, 0, 0], ["Co", "8i", 0.1625, 0.1625, 0.4085], ["Ge", "4c", 0, 0.5, 0], ["Ge", "8i", 0.1848, 0.1848, 0.6911]], "relaxed_in": "r²SCAN", "starting_structure": "a calculated one from the Open Quantum Materials Database"}, "ground_state": {"method": "r²SCAN", "program": "dft", "energy_above_hull_meV_per_atom": 155, "magnetic_order": "ferromagnetic", "kind_of_order_is_decided_in_this_method": false}, "notes_on_the_results": {"notes": ["By Löwdin's projections, Co's d orbitals hold 8.00 electrons, and dxy + dx²−y² − (dxz + dyz)/2 − dz² is +0.08, with z along the axis of Vzz. These counts move charge from anions to cations, so they compare only between sites with like neighbours, and to about 0.03 electron. A positive imbalance makes Vzz more positive, but uneven p orbitals, which aren't counted, often outweigh it.", "At Ba, Ge1 and Ge2, a coarser mesh of k-points may change the gradient by up to a quarter, or by 0.04 × 10²¹ V/m² where it is small.", "The remaining notes are on the crystal's structure and ground state.", "The magnetic order is undecided, since the lowest states are too close to rank with confidence. DFT often gives a metal weak moments that the real one lacks, so this one's may not be real."]}, "run_times": {"this_property": ["r²SCAN single point with electric field gradients, 2 runs (11 atoms, spin-polarised): 33 s (8×8×8 k-mesh) and 2.7 min (10×10×10 k-mesh) on 16 vCPUs.", "r²SCAN single point (11 atoms, 8×8×8 k-mesh, spin-polarised): 1.8 min on 16 vCPUs (Intel Xeon).", "Together these used 81 vCPU-minutes."]}}